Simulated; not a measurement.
{"formula": "Tl5USe5", "space_group": "C2/m", "property": "magnetic ground state among collinear orders", "method": {"name": "r²SCAN+rVV10", "program": "dft", "known_error": "On compounds of Ce, Yb and the actinides in our tests, it told rightly whether a magnet has a net moment or is an antiferromagnet in 29 of 41, and gave moments to 30 of 43 that have no magnetic order. Its competing phases and elements may have used any of our builds. Put on one zero, their energies agreed within 0.13 meV per atom in nine of ten, but about one magnetic run in fifty ended in another state."}, "notes": ["The moments are spins alone, and a site's is that within a sphere whose radius is about 0.4 of its atom's shortest bond.", "A label such as Se2 counts that element's sites, in the structure's order.", "The values with spin–orbit coupling rest on a further run, with no atom moved and the spins started along c. All the others leave it out. A small change in an actinide's spin doesn't show that the coupling matters little.", "A partly filled 5f shell has several states in r²SCAN, and a calculation can end in one that is up to 0.1 eV per atom above the lowest, with another gap and another ranking of the magnetic orders.", "The moments on uranium are the spins alone, without the orbital moment, which opposes the spin and is usually as large or larger. The real moments on uranium, and their order, may be quite different, or they may vanish.", "r²SCAN puts the filled 5f levels of uranium too high and the empty ones too low, so the real gap may be much wider than r²SCAN's."], "caution": "Some of these results are doubtful; see the notes after them.", "values": {"magnetic_order": "antiferromagnetic", "kind_of_order_is_decided_in_this_method": true, "net_moment_μB_per_formula_unit": 0.0, "site_moments_μB": {"U": [1.41, -1.41], "Se2": [0.07, -0.07], "Se3": [0.06, -0.06]}, "with_spin_orbit": {"sizes_of_spin_moments_μB": {"U": 1.28}}, "without_it_on_the_same_k_points": {"sizes_of_spin_moments_μB": {"U": 1.41}}, "list_of_orders": [{"order": "the ground state's order (spins opposed in all of the U–U pairs at 5.97 Å, half at 7.61 Å and all at 9.09 Å)", "energy_meV_per_magnetic_atom": -10.7}, {"order": "spins opposed in none of the U–U pairs at 5.97 Å, all at 7.61 Å and all at 9.09 Å", "energy_meV_per_magnetic_atom": -8.3}, {"order": "spins opposed in none of the U–U pairs at 5.97 Å, none at 7.61 Å and all at 9.09 Å", "energy_meV_per_magnetic_atom": -7.8}, {"order": "spins opposed in all of the U–U pairs at 5.97 Å, half at 7.61 Å and none at 9.09 Å", "energy_meV_per_magnetic_atom": -4.4}, {"order": "parallel spins", "energy_meV_per_magnetic_atom": 0}]}, "structure": {"cell": {"a": 14.004, "b": 5.972, "c": 9.088, "beta": 113.91}, "sites": [["Tl", "2a", 0, 0, 0], ["Tl", "4i", 0.2958, 0, 0.1931], ["Tl", "4i", 0.3575, 0, 0.712], ["U", "2c", 0, 0, 0.5], ["Se", "2d", 0, 0.5, 0.5], ["Se", "4i", 0.1416, 0, 0.8067], ["Se", "4i", 0.159, 0, 0.3995]], "relaxed_in": "r²SCAN+rVV10", "starting_structure": "a calculated one from the Alexandria database"}, "ground_state": {"method": "r²SCAN+rVV10", "program": "dft", "energy_above_hull_meV_per_atom": 69}, "notes_on_the_results": {"notes": ["By their coarse meshes of k-points, the list's energies can be several meV off.", "Spins are opposed in all of the U–U pairs at 5.97 Å and in half at 7.61 Å. The spins form alternating (1 1 −1) layers, 4.9 Å apart. The pairs that Se bridges at over 140° are U–Se–U at 5.97 Å (180°), all opposed.", "This is the lowest state found from seven collinear starts. The list's distances and energies, per U, are from rougher runs with fewer k-points, on the structure relaxed from parallel spins. With the two compared states relaxed and with the full k-points, this state lies 10.4 meV per U below parallel spins. The list leaves out further states, from −2.7 up.", "The ground state's band edges weren't searched for again with spin–orbit coupling, so its gap with that may be too wide."]}}